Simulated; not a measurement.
{"formula": "Y2IrGe6", "space_group": "Cmce", "property": "electric field gradients and quadrupole couplings", "method": {"name": "r²SCAN", "program": "dft", "known_error": "These runs use's own PAW data, which differ from the ground state's."}, "notes": ["The gradients are for atoms at rest. Vzz is the tensor's principal value of largest size. A coupling is the size of eQVzz/h, for the isotope's tabulated quadrupole moment Q (Stone, IAEA, INDC(NDS)-0833, 2021). A site's number counts its element's sites in the structure's order.", "Spin–orbit coupling is left out, which can move the gradients at and beside Ir. In our tests it moved some heavy elements' by next to nothing, and Bi's in Bi₂Se₃ by over half."], "caution": "Some of these results are doubtful; see the notes after them.", "values": {"sites": {"Y": {"Vzz_1e21_V_per_m2": -6.71, "asymmetry": 0.05}, "Ir": {"Vzz_1e21_V_per_m2": -11.7, "asymmetry": 0.46, "Vzz_axis": "along c (towards a neighbouring Ge)", "isotope": "191Ir", "quadrupole_coupling_size_MHz": 231, "highest_NQR_line_MHz": 119}, "Ge1": {"Vzz_1e21_V_per_m2": -6.55, "asymmetry": 0.6, "isotope": "73Ge", "quadrupole_coupling_size_MHz": 31.0, "highest_NQR_line_MHz": 5.02}, "Ge2": {"Vzz_1e21_V_per_m2": -9.75, "asymmetry": 0.28, "isotope": "73Ge", "quadrupole_coupling_size_MHz": 46.2, "highest_NQR_line_MHz": 7.65}, "Ge3": {"Vzz_1e21_V_per_m2": -6.66, "asymmetry": 0.94, "isotope": "73Ge", "quadrupole_coupling_size_MHz": 31.5, "highest_NQR_line_MHz": 4.86}, "Ge4": {"Vzz_1e21_V_per_m2": -6.13, "asymmetry": 0.75, "isotope": "73Ge", "quadrupole_coupling_size_MHz": 29.1, "highest_NQR_line_MHz": 4.62}, "Ge5": {"Vzz_1e21_V_per_m2": -5.7, "asymmetry": 0.63, "isotope": "73Ge", "quadrupole_coupling_size_MHz": 27.0, "highest_NQR_line_MHz": 4.35}}}, "structure": {"cell": {"a": 8.09, "b": 7.979, "c": 22.067}, "sites": [["Y", "16g", 0.2504, 0.1232, 0.0843], ["Ir", "8f", 0, 0.1253, 0.8608], ["Ge", "8f", 0, 0.0997, 0.3061], ["Ge", "8f", 0, 0.1205, 0.5377], ["Ge", "8f", 0, 0.127, 0.9691], ["Ge", "8f", 0, 0.1492, 0.1936], ["Ge", "16g", 0.2264, 0.1259, 0.6939]], "relaxed_in": "r²SCAN", "starting_structure": "a guess, made by putting other elements into another crystal's structure, and relaxing or resizing it with learned potentials"}, "ground_state": {"method": "r²SCAN", "program": "dft", "energy_above_hull_meV_per_atom": 0, "magnetic_order": "none"}, "notes_on_the_results": {"notes": ["By Löwdin's projections in the DFT code, Ir's d orbitals hold 8.09 electrons, and dxy + dx²−y² − (dxz + dyz)/2 − dz² is −0.19, with z along the axis of Vzz. These counts move charge from anions to cations, so they compare only between sites with like neighbours, and to about 0.03 electron. A positive imbalance makes Vzz more positive, but uneven p orbitals, which aren't counted, often outweigh it.", "The gradient at Ir is less sure than the known error says.", "At Y, Ge1, Ge2, Ge3, Ge4 and Ge5, a coarser mesh of k-points may change the gradient by up to a quarter, or by 0.04 × 10²¹ V/m² where it is small.", "Where the asymmetry is near 1, Vzz's sign and axis say little."]}, "run_times": {"this_property": ["r²SCAN single point with electric field gradients (36 atoms, 196 k-points): 47 s on 16 vCPUs (Intel Xeon).", "r²SCAN single point with electric field gradients on a coarser k-mesh as a check (36 atoms, 72 k-points): 78 s on 4 vCPUs (Intel Xeon).", "r²SCAN single point (36 atoms, 144 k-points): 2.0 min on 16 vCPUs (Intel Xeon).", "Together these used 50 vCPU-minutes."]}}